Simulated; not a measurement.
{"formula": "KAg3O2", "space_group": "Ibam", "property": "refractive index and optical absorption", "method": {"name": "r²SCAN by independent particles, moved to HSE06's gap, without excitons, local fields, phonons or spin–orbit coupling", "program": "dft", "known_error": "In our tests on 54 crystals with direct gaps over 1.2 eV, it missed the refractive index measured below the gap by 3% on average, while Abbe numbers were about a quarter too high, and absorption near the edge was often only half the measured."}, "notes": ["The onsets share the error of HSE06's gap. In our tests on 80 compounds of Cu or Ag, HSE06 missed the measured gap by 0.35 eV on average, and was usually too narrow.", "The remaining notes are on the crystal's structure and ground state.", "r²SCAN puts Cu's and Ag's filled d levels too high, so such a compound's gap is typically 0.8 to 1.5 eV too narrow, and can close."], "caution": "Some of these results are doubtful; see the notes after them.", "values": {"refractive_index_at_long_wavelengths": 2.26, "electronic_permittivity": 5.13, "refractive_index_at_589_nm": 2.42, "refractive_index_at_589_nm_by_polarisation": {"along a": 2.36, "along b": 2.41, "along c": 2.49}, "birefringence_at_long_wavelengths": 0.088, "birefringence_at_589_nm": 0.125, "abbe_number": null, "onset_of_direct_absorption_at_1_per_μm_eV": 2.64, "onset_above_band_gap_eV": 0.89, "onset_of_direct_absorption_at_10_per_μm_eV": 3.42, "direct_absorption_at_589_nm_per_μm": 0.24, "efficiency_of_an_ideal_solar_cell_0.5_μm_thick_by_direct_absorption_percent": 10.1}, "structure": {"cell": {"a": 6.347, "b": 11.073, "c": 6.185}, "sites": [["K", "4a", 0, 0, 0.25], ["Ag", "4d", 0.5, 0, 0], ["Ag", "8e", 0.25, 0.25, 0.25], ["O", "8j", 0.2491, 0.1238, 0]], "relaxed_in": "r²SCAN", "starting_structure": "a calculated one from the Alexandria database"}, "ground_state": {"method": "r²SCAN", "program": "dft", "energy_above_hull_meV_per_atom": 16, "magnetic_order": "none"}, "notes_on_the_results": {"notes": ["Every transition is moved up by 0.82 eV, which makes the least direct gap 1.75 eV, as in HSE06. That is also its band gap.", "The transition across r²SCAN's least direct gap, at Γ, is forbidden or nearly so: its Kane energy 2|p|²/m is under 0.01 eV. The first transition at that point whose mean Kane energy is 1 eV or more lies 2.21 eV higher.", "Direct absorption that is under 1 per μm, but can still matter in a thick piece, begins at the least direct gap of 1.75 eV.", "Some polarisation reaches 1 per μm at 2.45 eV, and at 2.90 eV all of them do, a spread of 0.45 eV. By axis, it is first reached at 2.90 eV along a, 2.65 eV along b and 2.45 eV along c.", "Up to 9 eV, the mean ε₂, smoothed by 0.1 eV, has a peak of 9.4 at 4.7 eV.", "Light of 589 nm lies above the direct gap, so the index there is the real part of a complex one, which we haven't tested and which can change fast with the wavelength. The mean index rises by 0.1308 from 656 to 486 nm, for an Abbe number of 10.9, which doesn't count, since the crystal absorbs at or near those wavelengths.", "Sunlight (AM1.5G) offers 21.1 mA/cm² above the band gap of 1.75 eV, of which a film 500 nm thick on a mirror, with no reflection at its front, absorbs 7.7. With only the radiative loss of a perfect absorber with that gap, a film's efficiency would be 10.1%."]}, "run_times": {"this_property": ["HSE06 single point with band energies (12 atoms, 75 k-points, bands at 2 k-points): 59 s on 16 vCPUs (Intel Xeon).", "r²SCAN single point with independent-particle optics (12 atoms, 144 k-points, 36-point k-mesh for the optics, 122 bands, k·p interpolation between the k-points): 70 s on 4 vCPUs (Intel Xeon).", "r²SCAN single point with independent-particle optics (12 atoms, 144 k-points, 1 k-point for the optics, 17 empty bands): 30 s on 4 vCPUs (Intel Xeon).", "Together these used 22 vCPU-minutes."]}}